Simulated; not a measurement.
{"formula": "Sr2Sn(Se4)(OH)6·6H2O", "space_group": "P-1", "property": "surface energy and band edges", "of": {"face": "(1 -1 0)", "termination": "H (out of OH3), with O at 0.90 Å, H at 1.36 Å, Sr at 1.57 Å, OH2 (out of OH3) at 1.80 Å and 2 O at 2.07 Å beneath it as cut"}, "method": {"name": "r²SCAN+rVV10 on a slab, with HSE06 for the band edges that are marked so", "program": "dft", "known_error": "In our tests on ten faces, ionisation energies were on average 0.4 eV off in HSE06 and 0.8 in r²SCAN, and up to 1.1 and 1.7 too low (MgO), and seven faces' affinities 0.3 and 0.4 eV off on average, and up to 0.9 and 1.2; the surface energy is untested."}, "notes": ["Layers, chains or molecules can stay where the learned potential left them, with forces under the limit, so the outer atoms' moves are unsure.", "The cut isn't flat, but goes round some atoms.", "The cut breaks 8.0 Sr–O (2.62 to 2.70 Å) bonds per nm², besides 2.7 H···Se (2.54 Å) hydrogen bonds, for the two new faces together.", "The slab is bare and stoichiometric. A learned potential (PET-OMat) chose its cut and starting positions, from which r²SCAN+rVV10 relaxed it, with its middle held. A reconstruction may have been missed.", "The values leave out spin–orbit coupling."], "caution": "Some of these results are doubtful; see the notes after them.", "structure": {"cell": {"a": 5.903, "b": 8.368, "c": 9.376, "alpha": 96.87, "beta": 104.98, "gamma": 110.17}, "sites": [["Sr", "2i", 0.3358, 0.7035, 0.9626], ["Sn", "1a", 0, 0, 0], ["O", "2i", 0.1266, 0.8437, 0.1278], ["O", "2i", 0.1446, 0.6363, 0.665], ["O", "2i", 0.1592, 0.4954, 0.1374], ["O", "2i", 0.2583, 0.9888, 0.8928], ["O", "2i", 0.2895, 0.2256, 0.142], ["O", "2i", 0.3052, 0.3822, 0.8575], ["H", "2i", 0.0126, 0.3559, 0.3925], ["H", "2i", 0.1337, 0.2997, 0.8531], ["H", "2i", 0.2176, 0.9053, 0.2329], ["H", "2i", 0.2049, 0.9813, 0.7845], ["H", "2i", 0.2235, 0.3997, 0.1384], ["H", "2i", 0.2377, 0.5644, 0.2417], ["H", "2i", 0.2529, 0.6586, 0.6009], ["H", "2i", 0.3159, 0.2311, 0.2501], ["H", "2i", 0.3081, 0.3681, 0.7531], ["Se", "2i", 0.215, 0.0087, 0.5155], ["Se", "2i", 0.4105, 0.3062, 0.5212]], "relaxed_in": "r²SCAN+rVV10", "starting_structure": "a calculated one from the Materials Project", "slab": {"atoms": 111, "thickness_A": 16.3, "surface_cell": {"a": 8.41, "b": 9.38, "gamma": 107.5}}}, "values": {"surface_energy_J_per_m2": 0.4, "ionisation_energy_eV": 4.58, "electron_affinity_eV": 3.77, "ionisation_energy_hse06_eV": 4.97, "electron_affinity_hse06_eV": 3.49, "gap_at_face_eV": 0.81, "tensile_surface_stress_averaged_over_directions_N_per_m": 0.0, "outer_atoms_move_out_from_slab_middle_A": {"H": -1.05}}, "ground_state": {"method": "r²SCAN+rVV10", "program": "dft", "energy_above_hull_meV_per_atom": 0, "magnetic_order": "none"}, "notes_on_the_results": {"notes": ["Relaxing moves H atoms by up to 1.2 Å, so the values are of a face that has rearranged, and may no longer end as it was cut.", "The remaining notes are on the crystal's structure and ground state.", "At its size, the gap in r²SCAN+rVV10 is typically 20 to 40% too narrow, by our tests, and can be under half the real one."]}, "run_times": {"this_property": ["The learned potential PET-OMat, first guess at the structure, which DFT may not use (37 atoms): 19 s on 4 vCPUs (AMD EPYC).", "The learned potential PET-OMat, screening and relaxations of candidate slabs, 4 runs: from 5.3 min (at most 128 atoms, 1 face) to 21 min (at most 200 atoms, 2 faces) on 16 vCPUs, summing to 51 min.", "r²SCAN+rVV10 relaxation in a fixed cell, 5 runs (cell with vacuum): from 50 s (74 atoms, 12 k-points, 10 steps) to 89 s (111 atoms, 9 k-points, 7 steps) on 16 vCPUs, summing to 5.6 min.", "r²SCAN+rVV10 single point, 10 runs: from 8 s (37 atoms, 75 k-points) to 73 s (111 atoms, 12 k-points, cell with vacuum) on 16 vCPUs, summing to 4.7 min.", "r²SCAN+rVV10 single point with band energies, 4 runs: from 10 s (37 atoms, 48 k-points, bands at 1 k-point) to 90 s (111 atoms, 12 k-points, bands at 17 k-points, cell with vacuum) on 16 vCPUs, summing to 2.8 min.", "HSE06 single point (37 atoms, 48 k-points): 20 s on 32 vCPUs (AMD EPYC).", "HSE06 single point, 2 runs (74 atoms, cell with vacuum): 58 s (4 k-points) and 1.8 min (6 k-points) on 16 vCPUs.", "Together these used 18 vCPU-hours.", "These runs were for 3 cuts of its faces together."]}}